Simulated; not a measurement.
{"formula": "FeRhPd6", "space_group": "P4/mmm", "property": "magnetocrystalline anisotropy and orbital moments", "method": {"name": "r²SCAN with spin–orbit coupling, in the projected form, by second variation, summed by tetrahedra", "program": "dft", "known_error": "On 20 ferromagnetic metals in our tests, given their measured structures and orders, it had the measured easy direction for 16 and the anisotropy constant within a factor of two for 10, but another order can reverse its sign. r²SCAN has no unique form for spins that can tilt. On 60 random magnets with small cells, in the DFT code but with smearing, older PAW data and coarser k-meshes, the spin–orbit part in its multicollinear form, which we trust less, differed from the projected form's by a median of 21%, and had the other sign for 6. In the projected form, second variation came within 10% of self-consistent runs for 56 of the 58 of those that had both."}, "notes": ["The anisotropy is for 0 K, and includes the dipolar energy. We haven't tested the orbital moments against measurements.", "An element's sites are numbered as they come in the structure.", "The remaining notes are on the crystal's structure and ground state.", "r²SCAN puts the magnetic metals Cr, Fe and Co too low in energy beside many of their compounds, so one that has been made can seem unstable, most of all where that element is among its competing phases.", "r²SCAN can give a metal moments that are too large, or that the real one lacks, and can choose the wrong order."], "caution": "The crystal's structure or ground state is in some doubt; see the notes after the results.", "structure": {"cell": {"a": 3.878, "c": 7.754}, "sites": [["Fe", "1a", 0, 0, 0], ["Rh", "1b", 0, 0, 0.5], ["Pd", "1c", 0.5, 0.5, 0], ["Pd", "1d", 0.5, 0.5, 0.5], ["Pd", "4i", 0, 0.5, 0.2452]], "relaxed_in": "r²SCAN", "starting_structure": "a calculated one from the Alexandria database"}, "values": {"anisotropy_constant_MJ_per_m3": -0.83, "anisotropy_energy_meV_per_magnetic_atom": -0.6, "easy_plane_at_right_angles_to": "c", "direction_is_clear_of_the_k_point_error": true, "field_that_turns_it_out_of_the_plane_T": 3.0, "spin_magnetisation_T": 0.69, "orbital_moments_μB": {"spins along c": {"Fe": 0.055, "Rh": 0.13, "Pd1": 0.032, "Pd2": 0.036, "Pd3": 0.043}, "spins along a": {"Fe": 0.068, "Rh": 0.16, "Pd1": 0.038, "Pd2": 0.052, "Pd3": 0.039}}}, "ground_state": {"method": "r²SCAN", "program": "dft", "energy_above_hull_meV_per_atom": 68, "magnetic_order": "ferromagnetic"}, "notes_on_the_results": {"notes": ["Spin–orbit coupling is added to the collinear state by second variation. In r²SCAN the spin moments within atomic spheres are Fe 3.57, Rh 1.14, Pd1 0.38, Pd2 0.39, Pd3 0.41 μB. The magnetic atoms are taken to be those of Fe.", "The spins lie in the plane at right angles to c. Along c they cost 0.60 meV per magnetic atom more, so K = −0.83 MJ/m³, to within about 0.04 from the k-points and how they are summed.", "In meV per magnetic atom, the energy along a less that along c is made of −0.64 from spin–orbit coupling in second variation with smearing, +0.06 from removing the smearing and −0.02 from the dipolar fields between the atoms (without a sample's shape). Half the change in each element's spin–orbit energy is Fe −0.30, Rh −0.52, Pd +0.27. That splits what two elements cause together equally between them, and would add up to the first part if second order were exact.", "Orbital moments are means over a site's atoms, projected on orthogonalised (Löwdin) atomic orbitals, in second variation, and positive where parallel to the atom's spin.", "As a magnet it has no easy axis, and so no magnetic hardness.", "The dipolar part is summed over the spin density of the run without spin–orbit coupling. It leaves out each atom's field on itself, taking an atom to be all the points that lie nearest to it.", "In its projected form, r²SCAN sees the spin density only along the direction that is being tested, so a tilt of the spins away from that direction has no exchange field.", "The finest k-mesh has 11,664 points. The directions' energies are summed on it by tetrahedra, which have no smearing but converge more slowly with the k-mesh. The density, the spin and orbital moments and the elements' shares have a Gaussian smearing of 0.1 eV. The PAW data and the cutoff, of 561 eV, are the defaults of the DFT code.", "The remaining notes are on the crystal's structure and ground state.", "The ground state leaves out spin–orbit coupling, which is strong on Rh, and can change or remove the moments, and with them the order and any gap."]}, "run_times": {"this_property": ["r²SCAN single point (8 atoms, 432 k-points, spin-polarised): 29 s on 4 vCPUs (Intel Xeon).", "NumPy and SciPy, dipolar sum over the spin density: 4 s on 4 vCPUs (Intel Xeon).", "r²SCAN single point with force-theorem magnetic anisotropy, continued from the converged state, 2 runs (8 atoms, 432 k-points, spin-polarised): 3.5 min (3,456-point k-mesh for the non-self-consistent bands) and 7.2 min (11,664-point k-mesh for the non-self-consistent bands) on 4 vCPUs (Intel Xeon).", "Together these used 45 vCPU-minutes."]}}